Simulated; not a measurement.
{"material": "amorphous Si₀.₇Hf₀.₃O₁.₂₂N₀.₅₂ on Si", "family": "amorphous insulators on silicon, germanium and other cubic channels", "design": {"channel": "Si", "host": "Si", "guest": "Hf", "share": 0.3, "nitrogen": 0.3}, "what": "one periodic stack of amorphous Si₀.₇Hf₀.₃O₁.₂₂N₀.₅₂ and Si(001), with two interfaces", "formula": "Hf14N28O68Si121", "method": "A stack is periodic, with two abrupt interfaces on Si(001), and has no native oxide, interlayer, hydrogen or fixed charge. The insulator has just enough extra anions to take the electrons of the faces' cut bonds. The insulator was melted and quenched between the faces by the learned potential PET-MAD, with every mass set to 25 u, under restraints that keep the channel whole, its back bonds free of anions, the anions apart and the film unpolarised. Then r²SCAN relaxed it for up to about eight steps at one k-point, with the channel's inner planes held, and lined up the two sides by the potentials at their atoms. The insulator's edges are medians over 6 cells of the glass alone, which PET-MAD quenched and r²SCAN relaxed. They are from PBE0 with 1/ε∞ of exact exchange, in one snapshot of PET-MAD's zero-point and 300 K vibrations. The channel's edges are HSE06's at r²SCAN's lattice, with the valence edge raised as spin–orbit coupling raises r²SCAN's. The code is our DFT code, but for the channel's lattice and spin–orbit shift and the glass's ε∞, which are VASP's.", "check_against_measurements": {"summary": "This method failed its check, against internal photoemission from one group on 12 channels and photoemission from seven groups on silicon. Between channels, a change in the insulator's conduction edge over the channel's valence edge was 0.68 eV off (root mean square), where 0.5 was allowed and predicting no change gives 0.70. A change of insulator was 0.69 eV off for electrons, against 0.64, and 0.87 for holes, against 0.92. Without silica, both were about twice as far off as predicting no change. Against internal photoemission, the conduction edges of insulators other than silica lay 0.5 eV too low on silicon, on average, and 0.5 eV too high on germanium. Barriers for holes were 0.7 eV too high on average, and Al₂O₃'s and HfO₂'s on silicon 0.9 to 2.3 eV too high. Nine of the alloy channels weren't compared, SiGe among them. The channel's gap, which the barrier for electrons subtracts, is unchecked, as are the density, the permittivity and the bonds.", "properties": {}}, "caveats": ["The potential feels no long-range field, and it sets where the ions near the interface end up, and so the interface's dipole. Melting eight pairs again in r²SCAN moved their mean barriers by up to 0.7 eV, and the standard errors leave that out.", "A stack has a gap if r²SCAN gives it over 0.3 eV at its one k-point. The others are averaged in, and the mean is unsound if they are the majority.", "By our own rule, a cell is partly crystallised if its cations' strongest Bragg peak is over half a perfect crystal's. Glassy ones have 0.15 to 0.4 of it, and some lie between.", "The hybrid's gaps of these glasses can miss those of real films by about 2 eV either way. Silica's is 9.9 eV against a measured 8.9 (Afanas'ev and Stesmans, 2000)."], "against_photoemission": "This very pair wasn't compared. In the check's Si₀.₅₇Hf₀.₄₃O₁.₂₆N₀.₄₉ on Si, the insulator's conduction edge over the channel's valence edge is 0.38 eV above one group's measured value, and the barrier for holes is 0.60 eV above one group's measured value. Nitrogen moves the valence edge, and this design may miss by another amount.", "this_stack": {"electron_barrier_ev": 2.477, "hole_barrier_ev": 2.628, "r2scan_gap_at_one_k_point_ev": 1.193}, "mean_of_all_stacks": {"electron_barrier_ev": 1.901, "hole_barrier_ev": 3.204, "percent_with_a_gap": 60.0}, "partly_crystallised": false, "strongest_bragg_peak_of_the_cations": 0.203, "mean_atom_of_the_channel_faces": {"bonds_to_insulator_anions": 2.0, "bonds_to_insulator_cations": 0.062, "bonds_along_the_face": 0.0, "share_with_under_four_bonds": 0.0}, "largest_force_left_ev_angstrom": 0.112, "quench_ps": 13.8, "structure_from_learned_potential": {"lattice_angstrom": [[10.88, 0.0, 0.0], [0.0, 10.88, 0.0], [0.0, 0.0, 31.61]], "sites_fractional": [["Si", 0.0037, 0.0247, 0.4308], ["Si", 0.2252, 0.2253, 0.4292], ["Si", 0.0362, 0.521, 0.4348], ["Si", 0.2349, 0.738, 0.4316], ["Si", 0.5247, 0.0137, 0.4288], ["Si", 0.729, 0.2229, 0.4308], ["Si", 0.5373, 0.5172, 0.4336], ["Si", 0.7454, 0.7204, 0.4312], ["Si", 0.1288, 0.3766, 0.3878], ["Si", 0.3716, 0.1158, 0.3882], ["Si", 0.1234, 0.88, 0.3903], ["Si", 0.3824, 0.6244, 0.3921], ["Si", 0.6292, 0.3724, 0.3883], ["Si", 0.8705, 0.1263, 0.3851], ["Si", 0.635, 0.8691, 0.3891], ["Si", 0.8832, 0.6132, 0.389], ["Si", 0.0003, 0.2538, 0.3444], ["Si", 0.2478, 0.9969, 0.3442], ["Si", 0.9987, 0.7512, 0.3462], ["Si", 0.2565, 0.5019, 0.3458], ["Si", 0.496, 0.2501, 0.3458], ["Si", 0.75, 0.9964, 0.3436], ["Si", 0.5014, 0.7501, 0.3461], ["Si", 0.7531, 0.4968, 0.3447], ["Si", 0.125, 0.125, 0.3012], ["Si", 0.375, 0.375, 0.3012], ["Si", 0.125, 0.625, 0.3012], ["Si", 0.375, 0.875, 0.3012], ["Si", 0.625, 0.125, 0.3012], ["Si", 0.875, 0.375, 0.3012], ["Si", 0.625, 0.625, 0.3012], ["Si", 0.875, 0.875, 0.3012], ["Si", 0.0, 0.0, 0.2581], ["Si", 0.25, 0.25, 0.2581], ["Si", 0.0, 0.5, 0.2581], ["Si", 0.25, 0.75, 0.2581], ["Si", 0.5, 0.0, 0.2581], ["Si", 0.75, 0.25, 0.2581], ["Si", 0.5, 0.5, 0.2581], ["Si", 0.75, 0.75, 0.2581], ["Si", 0.125, 0.375, 0.2151], ["Si", 0.375, 0.125, 0.2151], ["Si", 0.125, 0.875, 0.2151], ["Si", 0.375, 0.625, 0.2151], ["Si", 0.625, 0.375, 0.2151], ["Si", 0.875, 0.125, 0.2151], ["Si", 0.625, 0.875, 0.2151], ["Si", 0.875, 0.625, 0.2151], ["Si", 0.0, 0.25, 0.1721], ["Si", 0.25, 0.0, 0.1721], ["Si", 0.0, 0.75, 0.1721], ["Si", 0.25, 0.5, 0.1721], ["Si", 0.5, 0.25, 0.1721], ["Si", 0.75, 0.0, 0.1721], ["Si", 0.5, 0.75, 0.1721], ["Si", 0.75, 0.5, 0.1721], ["Si", 0.125, 0.125, 0.1291], ["Si", 0.375, 0.375, 0.1291], ["Si", 0.125, 0.625, 0.1291], ["Si", 0.375, 0.875, 0.1291], ["Si", 0.625, 0.125, 0.1291], ["Si", 0.875, 0.375, 0.1291], ["Si", 0.625, 0.625, 0.1291], ["Si", 0.875, 0.875, 0.1291], ["Si", 0.0012, 0.9995, 0.0839], ["Si", 0.2478, 0.2533, 0.0845], ["Si", 0.9955, 0.5043, 0.0839], ["Si", 0.251, 0.7489, 0.0873], ["Si", 0.4994, 0.0049, 0.0867], ["Si", 0.7534, 0.2536, 0.0854], ["Si", 0.4981, 0.4969, 0.0853], ["Si", 0.7521, 0.7523, 0.0885], ["Si", 0.1256, 0.3824, 0.0411], ["Si", 0.3771, 0.129, 0.0419], ["Si", 0.1366, 0.8749, 0.0421], ["Si", 0.3689, 0.6222, 0.0436], ["Si", 0.6342, 0.3847, 0.0416], ["Si", 0.8762, 0.1277, 0.0409], ["Si", 0.6375, 0.8844, 0.0476], ["Si", 0.8695, 0.6393, 0.0417], ["Si", 0.0125, 0.2446, 0.9995], ["Si", 0.292, 0.9685, 0.999], ["Si", 0.0227, 0.74, 0.0004], ["Si", 0.2251, 0.5278, 0.9952], ["Si", 0.5359, 0.2274, 0.0034], ["Si", 0.7354, 0.0186, 0.9977], ["Si", 0.5033, 0.7588, 0.012], ["Si", 0.7107, 0.5569, 0.9984], ["Hf", 0.8724, 0.41, 0.9165], ["O", 0.3021, 0.3971, 0.7855], ["O", 0.5022, 0.4422, 0.4769], ["O", 0.9788, 0.763, 0.6502], ["O", 0.963, 0.8434, 0.5409], ["N", 0.0232, 0.5086, 0.8971], ["O", 0.1236, 0.1555, 0.981], ["O", 0.4327, 0.0793, 0.5697], ["Hf", 0.6915, 0.0337, 0.6464], ["O", 0.5379, 0.9826, 0.8296], ["O", 0.2325, 0.4395, 0.8636], ["Si", 0.9893, 0.895, 0.83], ["O", 0.4045, 0.8552, 0.5441], ["Si", 0.1323, 0.5897, 0.9242], ["N", 0.1048, 0.6239, 0.9786], ["N", 0.8917, 0.333, 0.8476], ["O", 0.7775, 0.7491, 0.9231], ["Hf", 0.5828, 0.5818, 0.712], ["Hf", 0.7896, 0.54, 0.577], ["Hf", 0.4095, 0.1491, 0.6919], ["Si", 0.2944, 0.2474, 0.7927], ["O", 0.8061, 0.5772, 0.831], ["O", 0.0383, 0.044, 0.6266], ["N", 0.2201, 0.5538, 0.5382], ["Si", 0.7388, 0.3163, 0.8477], ["Si", 0.8943, 0.2135, 0.7158], ["N", 0.2893, 0.1681, 0.746], ["O", 0.3531, 0.6627, 0.6059], ["O", 0.507, 0.2881, 0.702], ["O", 0.0058, 0.5151, 0.7866], ["N", 0.5939, 0.9199, 0.6007], ["Si", 0.7531, 0.2697, 0.5286], ["Si", 0.3409, 0.5907, 0.5627], ["Hf", 0.0013, 0.8818, 0.6028], ["Si", 0.0443, 0.3949, 0.6779], ["Si", 0.6234, 0.896, 0.7992], ["N", 0.2824, 0.0098, 0.9439], ["N", 0.6811, 0.7714, 0.823], ["O", 0.1709, 0.7219, 0.903], ["Si", 0.2706, 0.7774, 0.6241], ["O", 0.9914, 0.8314, 0.958], ["O", 0.7391, 0.909, 0.5275], ["N", 0.5814, 0.1912, 0.6276], ["Si", 0.1711, 0.201, 0.713], ["Si", 0.8685, 0.8749, 0.504], ["N", 0.4525, 0.3025, 0.5501], ["Hf", 0.9867, 0.2721, 0.4937], ["Si", 0.5313, 0.1267, 0.8404], ["Hf", 0.0658, 0.4093, 0.8391], ["O", 0.4182, 0.562, 0.7378], ["O", 0.0513, 0.6959, 0.7285], ["O", 0.2739, 0.034, 0.5052], ["N", 0.8931, 0.2616, 0.5522], ["Hf", 0.2914, 0.2019, 0.5324], ["O", 0.5856, 0.6223, 0.8969], ["Si", 0.3418, 0.5419, 0.7811], ["Si", 0.9313, 0.3531, 0.596], ["O", 0.8168, 0.9442, 0.6065], ["Hf", 0.4906, 0.0113, 0.937], ["N", 0.0372, 0.3013, 0.633], ["N", 0.6032, 0.0948, 0.9819], ["N", 0.7982, 0.4067, 0.6202], ["O", 0.5573, 0.7465, 0.6874], ["N", 0.1394, 0.9387, 0.8385], ["N", 0.0118, 0.4577, 0.4833], ["O", 0.2845, 0.8011, 0.4751], ["Si", 0.536, 0.1912, 0.577], ["Si", 0.3053, 0.3999, 0.905], ["O", 0.0527, 0.538, 0.6674], ["N", 0.5192, 0.148, 0.8929], ["O", 0.6549, 0.171, 0.5453], ["O", 0.4758, 0.9472, 0.4715], ["N", 0.9427, 0.0481, 0.8221], ["Si", 0.0673, 0.6532, 0.7766], ["O", 0.8327, 0.2066, 0.7636], ["Si", 0.0727, 0.6837, 0.6781], ["N", 0.603, 0.6706, 0.9806], ["N", 0.1572, 0.2261, 0.8211], ["O", 0.4488, 0.3935, 0.8903], ["Si", 0.8074, 0.7013, 0.8007], ["O", 0.5028, 0.3048, 0.9605], ["Si", 0.5218, 0.4235, 0.5273], ["O", 0.7261, 0.9199, 0.6945], ["O", 0.7922, 0.1776, 0.6807], ["O", 0.0883, 0.1492, 0.4494], ["Si", 0.8118, 0.1012, 0.7999], ["Si", 0.1893, 0.1442, 0.9343], ["Hf", 0.8095, 0.4605, 0.7702], ["O", 0.93, 0.9836, 0.474], ["O", 0.4792, 0.5525, 0.5496], ["O", 0.286, 0.2715, 0.4721], ["O", 0.7388, 0.9828, 0.784], ["O", 0.8006, 0.9734, 0.952], ["O", 0.5191, 0.9994, 0.6866], ["Si", 0.1279, 0.163, 0.6264], ["Si", 0.8703, 0.8608, 0.9286], ["O", 0.6668, 0.4053, 0.813], ["Si", 0.6309, 0.7229, 0.9299], ["O", 0.411, 0.8689, 0.9887], ["O", 0.2126, 0.6277, 0.787], ["O", 0.5797, 0.5037, 0.6562], ["O", 0.2704, 0.2623, 0.9229], ["Hf", 0.609, 0.5884, 0.8378], ["N", 0.7978, 0.2629, 0.477], ["O", 0.5472, 0.8705, 0.7566], ["O", 0.1983, 0.1581, 0.5823], ["O", 0.6781, 0.4139, 0.5365], ["O", 0.4404, 0.5847, 0.817], ["O", 0.6205, 0.1228, 0.4422], ["O", 0.5632, 0.8552, 0.9219], ["N", 0.7528, 0.6307, 0.755], ["O", 0.9237, 0.3636, 0.7106], ["O", 0.9394, 0.3008, 0.9596], ["O", 0.0279, 0.1467, 0.7182], ["Si", 0.0912, 0.476, 0.5324], ["O", 0.747, 0.7171, 0.5812], ["O", 0.2131, 0.7313, 0.6687], ["O", 0.6388, 0.623, 0.4477], ["O", 0.1296, 0.3245, 0.5336], ["O", 0.4283, 0.2022, 0.815], ["O", 0.1649, 0.8112, 0.5913], ["O", 0.8306, 0.7652, 0.4711], ["O", 0.695, 0.4195, 0.7235], ["Hf", 0.1434, 0.9019, 0.9014], ["O", 0.1536, 0.3517, 0.7091], ["Si", 0.3548, 0.9123, 0.4993], ["N", 0.9611, 0.7609, 0.803], ["N", 0.6906, 0.3381, 0.8972], ["Si", 0.5884, 0.8771, 0.7071], ["Hf", 0.654, 0.3411, 0.6646], ["Si", 0.5466, 0.298, 0.9112], ["O", 0.3603, 0.8972, 0.6256], ["Si", 0.7184, 0.8639, 0.5767], ["O", 0.692, 0.1719, 0.8293], ["N", 0.2605, 0.5032, 0.9424], ["O", 0.7796, 0.515, 0.9559], ["N", 0.9699, 0.4932, 0.5685], ["Si", 0.0905, 0.0995, 0.843], ["N", 0.0914, 0.097, 0.8975], ["Si", 0.4489, 0.9336, 0.586], ["O", 0.9462, 0.8764, 0.8834], ["N", 0.2336, 0.1578, 0.6658], ["O", 0.1318, 0.6348, 0.4431]]}, "structure_after_r2scan": {"lattice_angstrom": [[10.88, 0.0, 0.0], [0.0, 10.88, 0.0], [0.0, 0.0, 31.61]], "sites_fractional": [["Si", 0.9994, 0.0248, 0.4292], ["Si", 0.2214, 0.2265, 0.4287], ["Si", 0.0304, 0.5194, 0.4331], ["Si", 0.2277, 0.7364, 0.4302], ["Si", 0.5196, 0.0132, 0.4276], ["Si", 0.7229, 0.2229, 0.429], ["Si", 0.533, 0.5188, 0.4322], ["Si", 0.74, 0.7216, 0.4294], ["Si", 0.1266, 0.3771, 0.3868], ["Si", 0.3671, 0.1165, 0.3879], ["Si", 0.1191, 0.8793, 0.3893], ["Si", 0.3782, 0.6251, 0.3917], ["Si", 0.6248, 0.3737, 0.3875], ["Si", 0.8672, 0.1273, 0.384], ["Si", 0.6308, 0.8698, 0.3881], ["Si", 0.8788, 0.6137, 0.3882], ["Si", 0.9995, 0.2529, 0.3437], ["Si", 0.2461, 0.9959, 0.3437], ["Si", 0.9965, 0.7495, 0.3454], ["Si", 0.2553, 0.5016, 0.3451], ["Si", 0.4942, 0.249, 0.3453], ["Si", 0.7481, 0.9954, 0.343], ["Si", 0.4994, 0.749, 0.3455], ["Si", 0.751, 0.496, 0.3439], ["Si", 0.125, 0.125, 0.3012], ["Si", 0.375, 0.375, 0.3012], ["Si", 0.125, 0.625, 0.3012], ["Si", 0.375, 0.875, 0.3012], ["Si", 0.625, 0.125, 0.3012], ["Si", 0.875, 0.375, 0.3012], ["Si", 0.625, 0.625, 0.3012], ["Si", 0.875, 0.875, 0.3012], ["Si", 0.0, 0.0, 0.2581], ["Si", 0.25, 0.25, 0.2581], ["Si", 0.0, 0.5, 0.2581], ["Si", 0.25, 0.75, 0.2581], ["Si", 0.5, 0.0, 0.2581], ["Si", 0.75, 0.25, 0.2581], ["Si", 0.5, 0.5, 0.2581], ["Si", 0.75, 0.75, 0.2581], ["Si", 0.125, 0.375, 0.2151], ["Si", 0.375, 0.125, 0.2151], ["Si", 0.125, 0.875, 0.2151], ["Si", 0.375, 0.625, 0.2151], ["Si", 0.625, 0.375, 0.2151], ["Si", 0.875, 0.125, 0.2151], ["Si", 0.625, 0.875, 0.2151], ["Si", 0.875, 0.625, 0.2151], ["Si", 0.0, 0.25, 0.1721], ["Si", 0.25, 0.0, 0.1721], ["Si", 0.0, 0.75, 0.1721], ["Si", 0.25, 0.5, 0.1721], ["Si", 0.5, 0.25, 0.1721], ["Si", 0.75, 0.0, 0.1721], ["Si", 0.5, 0.75, 0.1721], ["Si", 0.75, 0.5, 0.1721], ["Si", 0.125, 0.125, 0.1291], ["Si", 0.375, 0.375, 0.1291], ["Si", 0.125, 0.625, 0.1291], ["Si", 0.375, 0.875, 0.1291], ["Si", 0.625, 0.125, 0.1291], ["Si", 0.875, 0.375, 0.1291], ["Si", 0.625, 0.625, 0.1291], ["Si", 0.875, 0.875, 0.1291], ["Si", 0.0009, 0.9988, 0.0841], ["Si", 0.2475, 0.2513, 0.0843], ["Si", 0.9957, 0.5037, 0.0839], ["Si", 0.2511, 0.7472, 0.087], ["Si", 0.4997, 0.0042, 0.0867], ["Si", 0.7533, 0.2528, 0.0854], ["Si", 0.4976, 0.4961, 0.0855], ["Si", 0.7524, 0.7515, 0.0884], ["Si", 0.1226, 0.3788, 0.0407], ["Si", 0.375, 0.1248, 0.041], ["Si", 0.1333, 0.8714, 0.0419], ["Si", 0.3655, 0.617, 0.0429], ["Si", 0.6311, 0.3812, 0.0418], ["Si", 0.8736, 0.1244, 0.0408], ["Si", 0.6347, 0.8809, 0.0475], ["Si", 0.8675, 0.6367, 0.0411], ["Si", 0.0089, 0.2404, 0.9991], ["Si", 0.2896, 0.9609, 0.9986], ["Si", 0.0209, 0.7357, 0.9996], ["Si", 0.2202, 0.5219, 0.9946], ["Si", 0.5335, 0.2233, 0.003], ["Si", 0.7325, 0.0135, 0.9976], ["Si", 0.5012, 0.7535, 0.0125], ["Si", 0.7088, 0.5515, 0.9984], ["Hf", 0.8654, 0.4028, 0.9159], ["O", 0.2846, 0.3919, 0.7854], ["O", 0.4968, 0.4414, 0.475], ["O", 0.9657, 0.7596, 0.6489], ["O", 0.9535, 0.8463, 0.5392], ["N", 0.0149, 0.501, 0.8958], ["O", 0.119, 0.1504, 0.9808], ["O", 0.4213, 0.079, 0.5683], ["Hf", 0.6802, 0.0282, 0.6448], ["O", 0.5253, 0.9782, 0.8289], ["O", 0.2224, 0.4285, 0.8636], ["Si", 0.9774, 0.888, 0.8289], ["O", 0.393, 0.8553, 0.542], ["Si", 0.1255, 0.5804, 0.9232], ["N", 0.1003, 0.6176, 0.9778], ["N", 0.8827, 0.3279, 0.8458], ["O", 0.7746, 0.7398, 0.9235], ["Hf", 0.5696, 0.5744, 0.7108], ["Hf", 0.7793, 0.5383, 0.5756], ["Hf", 0.3942, 0.1402, 0.692], ["Si", 0.2812, 0.2413, 0.7926], ["O", 0.7909, 0.5729, 0.8287], ["O", 0.0256, 0.0404, 0.6254], ["N", 0.2095, 0.5498, 0.5352], ["Si", 0.7294, 0.3123, 0.8465], ["Si", 0.8816, 0.2082, 0.7148], ["N", 0.2749, 0.1647, 0.7455], ["O", 0.3404, 0.6603, 0.6035], ["O", 0.4958, 0.2758, 0.6988], ["O", 0.9929, 0.5095, 0.7848], ["N", 0.5818, 0.9172, 0.598], ["Si", 0.7427, 0.2672, 0.5264], ["Si", 0.3291, 0.5892, 0.56], ["Hf", 0.9888, 0.8792, 0.6015], ["Si", 0.0304, 0.3906, 0.676], ["Si", 0.61, 0.8925, 0.7977], ["N", 0.2759, 0.0008, 0.9438], ["N", 0.6651, 0.7652, 0.8207], ["O", 0.1641, 0.712, 0.9014], ["Si", 0.2577, 0.7745, 0.622], ["O", 0.9898, 0.8251, 0.9564], ["O", 0.7296, 0.9115, 0.5249], ["N", 0.5787, 0.1873, 0.6241], ["Si", 0.1579, 0.1977, 0.7121], ["Si", 0.8601, 0.8786, 0.5021], ["N", 0.4421, 0.3031, 0.5493], ["Hf", 0.9774, 0.2671, 0.4919], ["Si", 0.5202, 0.122, 0.8401], ["Hf", 0.0573, 0.4026, 0.8374], ["O", 0.4058, 0.554, 0.7378], ["O", 0.0416, 0.6894, 0.727], ["O", 0.2662, 0.0354, 0.5026], ["N", 0.8809, 0.2561, 0.5506], ["Hf", 0.2809, 0.201, 0.5318], ["O", 0.5769, 0.6207, 0.8967], ["Si", 0.3283, 0.5359, 0.781], ["Si", 0.9199, 0.349, 0.5936], ["O", 0.8042, 0.9403, 0.6046], ["Hf", 0.4866, 0.006, 0.9379], ["N", 0.0253, 0.2975, 0.6312], ["N", 0.6026, 0.0918, 0.9814], ["N", 0.7874, 0.404, 0.6185], ["O", 0.5412, 0.74, 0.6875], ["N", 0.1272, 0.9305, 0.8377], ["N", 0.0049, 0.4518, 0.4808], ["O", 0.2758, 0.8013, 0.4733], ["Si", 0.5272, 0.1894, 0.5743], ["Si", 0.2976, 0.3898, 0.9046], ["O", 0.0384, 0.5338, 0.6653], ["N", 0.5121, 0.1417, 0.8928], ["O", 0.6409, 0.1687, 0.5405], ["O", 0.4693, 0.9454, 0.4697], ["N", 0.9309, 0.0417, 0.8219], ["Si", 0.0538, 0.6478, 0.7753], ["O", 0.8206, 0.1999, 0.7626], ["Si", 0.06, 0.6792, 0.6763], ["N", 0.6014, 0.6657, 0.9808], ["N", 0.1452, 0.2181, 0.8209], ["O", 0.4412, 0.387, 0.8896], ["Si", 0.7916, 0.6963, 0.7981], ["O", 0.4995, 0.3006, 0.9602], ["Si", 0.5121, 0.4226, 0.5255], ["O", 0.7126, 0.913, 0.693], ["O", 0.7801, 0.171, 0.6798], ["O", 0.0853, 0.1487, 0.4471], ["Si", 0.801, 0.0955, 0.7993], ["Si", 0.1834, 0.1346, 0.9341], ["Hf", 0.7969, 0.4549, 0.7681], ["O", 0.9232, 0.9888, 0.4727], ["O", 0.4682, 0.5528, 0.5468], ["O", 0.2793, 0.2737, 0.472], ["O", 0.7269, 0.978, 0.7832], ["O", 0.7979, 0.9651, 0.9525], ["O", 0.5065, 0.9933, 0.6835], ["Si", 0.1159, 0.1593, 0.6251], ["Si", 0.8656, 0.8531, 0.9282], ["O", 0.6546, 0.3997, 0.8123], ["Si", 0.6271, 0.7181, 0.9301], ["O", 0.409, 0.862, 0.9883], ["O", 0.1993, 0.6217, 0.7867], ["O", 0.567, 0.4965, 0.6551], ["O", 0.2664, 0.2518, 0.9225], ["Hf", 0.5957, 0.5815, 0.8378], ["N", 0.7904, 0.2638, 0.4753], ["O", 0.5326, 0.8733, 0.755], ["O", 0.1864, 0.1531, 0.581], ["O", 0.6681, 0.4122, 0.535], ["O", 0.4266, 0.5769, 0.8173], ["O", 0.6155, 0.1222, 0.4408], ["O", 0.5638, 0.8533, 0.9225], ["N", 0.7405, 0.6243, 0.7523], ["O", 0.909, 0.3587, 0.7088], ["O", 0.9353, 0.2947, 0.9587], ["O", 0.0152, 0.1428, 0.7173], ["Si", 0.0797, 0.4725, 0.5303], ["O", 0.7353, 0.716, 0.577], ["O", 0.2003, 0.7264, 0.6665], ["O", 0.6339, 0.6247, 0.4468], ["O", 0.1159, 0.3204, 0.533], ["O", 0.417, 0.1976, 0.8147], ["O", 0.1516, 0.8082, 0.5895], ["O", 0.8255, 0.7689, 0.4688], ["O", 0.6799, 0.4112, 0.7226], ["Hf", 0.1367, 0.8916, 0.9006], ["O", 0.1388, 0.3482, 0.7078], ["Si", 0.3464, 0.913, 0.497], ["N", 0.9469, 0.7553, 0.8011], ["N", 0.6825, 0.334, 0.8961], ["Si", 0.5744, 0.8723, 0.7054], ["Hf", 0.6443, 0.3358, 0.6625], ["Si", 0.5396, 0.2921, 0.9105], ["O", 0.3469, 0.8948, 0.6234], ["Si", 0.7063, 0.863, 0.5737], ["O", 0.6814, 0.1674, 0.8284], ["N", 0.2529, 0.4933, 0.9418], ["O", 0.7754, 0.5067, 0.9558], ["N", 0.9573, 0.4897, 0.5661], ["Si", 0.0799, 0.0907, 0.8428], ["N", 0.0855, 0.0876, 0.8972], ["Si", 0.4362, 0.9324, 0.584], ["O", 0.9364, 0.8689, 0.8825], ["N", 0.22, 0.154, 0.665], ["O", 0.1249, 0.6337, 0.4422]]}, "definitions": "The barrier for holes is the channel's valence edge less the insulator's, and that for electrons is the insulator's conduction edge less the channel's. By our own rule, the glass's valence edge passes over one filled level for every 20 anions, which in oxides usually puts it 0.2 to 0.7 eV under the highest, and with nitrogen can put it further. Its conduction edge passes over up to as many empty levels that are spread over fewer than ten atoms.", "run_times": ["r²SCAN and HSE06 on the channel's crystal in our DFT code (8 atoms): 26 s on 16 vCPUs (Intel Xeon).", "melt, quench and vibrations of the glass with PET-MAD, 6 runs (118 atoms): 1,035 to 2,835 s each on 4 vCPUs (AMD EPYC, Intel Xeon).", "r²SCAN relaxation of the glass in our DFT code, 6 runs (118 atoms): 209 to 656 s each on 16 vCPUs (AMD EPYC, Intel Xeon).", "levels of the glass in our DFT code, once with HSE06 and twice with dielectric-dependent PBE0, 6 runs (118 atoms): 405 to 1,220 s each on 16 vCPUs (AMD EPYC, Intel Xeon).", "melt and quench of the insulator on the channel with PET-MAD, 10 runs (231 atoms): 681 to 1,693 s each on 16 vCPUs (AMD EPYC, Intel Xeon).", "r²SCAN relaxation of the stack in our DFT code, 10 runs (231 atoms): 125 to 315 s each on 16 vCPUs (AMD EPYC, Intel Xeon)."]}